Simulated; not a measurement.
{"formula": "CsSrF3", "space_group": "Pm-3m", "property": "surface energy and band edges", "of": {"face": "(1 0 0)", "termination": "half a plane of CsF, with SrF2 at 2.38 Å beneath it as cut"}, "method": {"name": "r²SCAN on a slab, with HSE06 for the band edges that are marked so", "program": "dft", "known_error": "In our tests on ten faces, ionisation energies were on average 0.4 eV off in HSE06 and 0.8 in r²SCAN, and up to 1.1 and 1.7 too low (MgO), and seven faces' affinities 0.3 and 0.4 eV off on average, and up to 0.9 and 1.2; the surface energy is untested."}, "notes": ["The band edges are the crystal's own, and leave out the face's states in the gap.", "The cut leaves half of one plane on each side, and a face that ends in a whole plane can have very different values.", "The cut breaks 26.4 Cs–F (3.37 Å) and 4.4 Sr–F (2.38 Å) bonds per nm², for the two new faces together.", "The slab is bare and stoichiometric. A learned potential (PET-OMat) chose its cut and starting positions, from which r²SCAN relaxed it, with its middle held. A reconstruction may have been missed.", "The remaining notes are on the crystal's structure and ground state.", "The gap of a halide in r²SCAN is typically 25 to 35% too narrow, by our tests."], "caution": "Some of these results are doubtful; see the notes after them.", "structure": {"cell": {"a": 4.763}, "sites": [["Cs", "1a", 0, 0, 0], ["Sr", "1b", 0.5, 0.5, 0.5], ["F", "3c", 0, 0.5, 0.5]], "relaxed_in": "r²SCAN", "starting_structure": "a calculated one from the Materials Project", "slab": {"atoms": 50, "thickness_A": 23.8, "surface_cell": {"a": 4.76, "b": 9.53, "gamma": 90.0}}}, "values": {"surface_energy_J_per_m2": 0.42, "ionisation_energy_eV": 7.15, "electron_affinity_eV": -0.03, "ionisation_energy_hse06_eV": 8.21, "electron_affinity_hse06_eV": -0.18, "filled_surface_states_above_valence_top_eV": 0.74, "tensile_surface_stress_averaged_over_directions_N_per_m": 0.3, "outer_atoms_move_out_from_slab_middle_A": {"Cs": -0.21, "F": -0.07}}, "ground_state": {"method": "r²SCAN", "program": "dft", "energy_above_hull_meV_per_atom": 18, "magnetic_order": "none"}, "notes_on_the_results": {"notes": ["The slab's lowest empty level lies 0.7 eV below the crystal's conduction band. It isn't counted as a state of the face, since it is bound by under 0.7 eV, if at all, and so probably spreads into the vacuum.", "The gap is wider than any in our tests, so the band edges may be off by more than in those.", "Another cut of this face gives 0.37 J/m², as the mean of its two sides."]}, "run_times": {"this_property": ["The learned potential PET-OMat, first guess at the structure, which DFT may not use (5 atoms): 10 s on 4 vCPUs (AMD EPYC).", "The learned potential PET-OMat, screening and relaxations of candidate slabs, 3 runs (at most 128 atoms): from 65 s (1 face) to 3.4 min (7 faces) on 16 vCPUs (AMD EPYC), summing to 6.7 min.", "r²SCAN single point, 16 runs: from 4 s (5 atoms, 150 k-points) to 79 s (30 atoms, 10 k-points, cell with vacuum) on 4 vCPUs, summing to 7.1 min.", "r²SCAN single point, 9 runs (cell with vacuum): from 18 s (30 atoms, 10 k-points) to 73 s (90 atoms, 6 k-points) on 16 vCPUs (AMD EPYC), summing to 4.6 min.", "r²SCAN relaxation in a fixed cell (15 atoms, 16 k-points, cell with vacuum, 5 steps): 31 s on 4 vCPUs (Intel Xeon).", "r²SCAN relaxation in a fixed cell, 11 runs (cell with vacuum): from 12 s (25 atoms, 16 k-points, 4 steps) to 93 s (90 atoms, 4 k-points, 9 steps) on 16 vCPUs (AMD EPYC), summing to 6.8 min.", "r²SCAN single point with band energies, 6 runs (cell with vacuum): from 16 s (25 atoms, 25 k-points, bands at 17 k-points) to 2.2 min (90 atoms, 6 k-points, bands at 12 k-points) on 16 vCPUs (AMD EPYC), summing to 6.4 min.", "r²SCAN single point with band energies (5 atoms, 54 k-points, bands at 1 k-point): 4 s on 4 vCPUs (AMD EPYC).", "HSE06 single point with band energies (5 atoms, 54 k-points, bands at 1 k-point): 6 s on 16 vCPUs (AMD EPYC).", "HSE06 single point, 5 runs (cell with vacuum): from 17 s (15 atoms, 9 k-points) to 2.1 min (60 atoms, 4 k-points) on 16 vCPUs (AMD EPYC), summing to 4.5 min.", "Together these used 8.3 vCPU-hours.", "These runs were for 6 cuts of its faces together."]}}